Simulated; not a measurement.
{"formula": "BaSrAgSn", "space_group": "F-43m", "property": "plasma frequency and Fermi velocity", "method": {"name": "r²SCAN", "program": "The DFT code and BoltzTraP2 26.3.1", "known_error": "In our tests on 28 metals, its plasma frequencies missed the measured ones by 13% in the median and were mostly too high, most of all in the magnets Fe and FeSn, at 1.7 and 2.6 times the measured."}, "notes": ["BoltzTraP2 interpolated the bands from 145 irreducible k-points. The sums over the Fermi surface are at 300 K, without spin–orbit coupling. The plasma frequency is Drude's, unscreened. All electrons are taken to have one mean free path λ, which isn't calculated. Correlations that make electrons heavier are left out."], "values": {"plasma_frequency_eV": 3.39, "rms_fermi_velocity_1e5_m_per_s": 4.34, "resistivity_times_mean_free_path_1e-16_ohm_m2": 23.4}, "structure": {"cell": {"a": 8.162}, "sites": [["Ba", "4a", 0, 0, 0], ["Sr", "4b", 0.5, 0.5, 0.5], ["Ag", "4c", 0.25, 0.25, 0.25], ["Sn", "4d", 0.75, 0.75, 0.75]], "relaxed_in": "r²SCAN", "starting_structure": "a calculated one from the Alexandria database"}, "ground_state": {"method": "r²SCAN", "program": "dft", "energy_above_hull_meV_per_atom": 108, "magnetic_order": "none"}, "notes_on_the_results": {"notes": ["On their own k-mesh, these sums have 0.79 states per eV and atom at the Fermi level."]}, "run_times": {"this_property": ["r²SCAN single point with band energies, 5 runs (4 atoms, 7×7×7 k-mesh): from 6 s (bands at 29 k-points) to 43 s (bands at 320 k-points) on 4 vCPUs (AMD EPYC), summing to 79 s.", "BoltzTraP2, band interpolation and Boltzmann transport, 3 runs (4 atoms, 3 bands): from 5 s (72 irreducible k-points) to 7 s (145 irreducible k-points) on 4 vCPUs (AMD EPYC), summing to 18 s.", "Together these used 6.5 vCPU-minutes."]}}